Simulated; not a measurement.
{"formula": "Sr2La2MgRu3O12", "space_group": "P1", "property": "band gap", "method": {"name": "HSE06, without phonons or spin–orbit coupling", "program": "dft", "known_error": "In our one test on a magnet of a 4d or 5d metal HSE06's gap was about 2 eV wider than the measured one, and in 44 magnetic insulators of 3d metals it missed by 0.7 eV on average."}, "notes": ["Whether the gap is direct is left open, since the calculated cell is nearly 2 copies of a smaller one, whose bands it folds together.", "The remaining notes are on the crystal's structure and ground state.", "Without a U, r²SCAN can turn an insulating oxide or halide with moments into a metal.", "r²SCAN can give a metal moments that are too large, or that the real one lacks, and can choose the wrong order."], "caution": "Some of these results are doubtful; see the notes after them.", "structure": {"cell": {"a": 5.585, "b": 5.58, "c": 7.867, "alpha": 90.11, "beta": 89.61, "gamma": 90.02}, "sites": [["Sr", "1a", 0, 0, 0], ["Sr", "1a", 0.4403, 0.5048, 0.4896], ["La", "1a", 0.5012, 0.5107, 0.0001], ["La", "1a", 0.9321, 0.0175, 0.4889], ["Mg", "1a", 0.4661, 0.0065, 0.2448], ["Ru", "1a", 0.4692, 0.0077, 0.7449], ["Ru", "1a", 0.9697, 0.5061, 0.2439], ["Ru", "1a", 0.9703, 0.508, 0.7451], ["O", "1a", 0.1763, 0.2154, 0.7057], ["O", "1a", 0.1796, 0.2284, 0.2808], ["O", "1a", 0.2482, 0.7156, 0.2084], ["O", "1a", 0.263, 0.7128, 0.784], ["O", "1a", 0.46, 0.0786, 0.9891], ["O", "1a", 0.4843, 0.9499, 0.5014], ["O", "1a", 0.6839, 0.2954, 0.7075], ["O", "1a", 0.6987, 0.2868, 0.2772], ["O", "1a", 0.755, 0.7918, 0.782], ["O", "1a", 0.7497, 0.7755, 0.2137], ["O", "1a", 0.9566, 0.4413, 0.9977], ["O", "1a", 0.9762, 0.5833, 0.4913]], "relaxed_in": "r²SCAN", "starting_structure": "a calculated one from the Materials Project"}, "values": {"band_gap_eV": 0.47, "gap_type": null, "least_direct_gap_eV": null}, "ground_state": {"method": "r²SCAN", "program": "dft", "energy_above_hull_meV_per_atom": 4, "band_gap_eV": 0.0, "magnetic_order": "ferromagnetic"}, "notes_on_the_results": {"notes": ["HSE06 can hold up moments and open a false gap in a compound of a 4d or 5d metal that is really a metal, as many ruthenates and molybdates are.", "The remaining notes are on the crystal's structure and ground state.", "Learned potentials relaxed some other structures of this formula and put them higher, and DFT didn't calculate them, so one may still be lower.", "The ground state leaves out spin–orbit coupling, which is strong on Ru, and can change or remove the moments, and with them the order and any gap."]}, "run_times": {"this_property": ["HSE06 single point with band energies, 2 runs (20 atoms, 64 k-points, spin-polarised): 3.5 min (bands at 3 k-points) and 3.9 min (bands at 8 k-points) on 16 vCPUs (AMD EPYC).", "PBEsol+U single point, 8 runs (20 atoms, 12 k-points, spin-polarised): 13 to 91 s each on 4 vCPUs (AMD EPYC), summing to 4.6 min.", "PBEsol+U search for the lowest filling of the orbitals (20 atoms, 12 k-points, spin-polarised, light settings): 3.4 min on 4 vCPUs (AMD EPYC).", "HSE06 single point with band energies (20 atoms, 64 k-points, bands at 3 k-points, spin-polarised): 16 min on 16 vCPUs (AMD EPYC).", "Together these used 6.9 vCPU-hours."]}}